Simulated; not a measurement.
{"title": "Dissociative adsorption, on bare wurtzite ZnO(10-10): SiH₂(NEt₂)₂ dissociates at its bond to NEt₂", "sort": "dissociative adsorption", "process": "Steps of this sort occur in chemical vapour and atomic layer deposition. These molecules and this surface are one of many combinations that were calculated for comparison, and need not be a working process.", "equation": "SiH₂(NEt₂)₂ → SiH₂(NEt₂)* + NEt₂*", "notation": "A star marks what is bound to the surface. NEt₂ is diethylamido.", "surface": "bare wurtzite ZnO(10-10)", "molecules": ["SiH₂(NEt₂)₂, bis(diethylamino)silane (BDEAS)"], "series": [{"series": "on several surfaces: SiH₂(NEt₂)₂ dissociates at its bond to NEt₂", "what_changes": "the surface", "here": "bare wurtzite ZnO(10-10)"}, {"series": "on bare wurtzite ZnO(10-10): SiH₂L₂ dissociates at its bond to L", "what_changes": "the ligand L", "here": "NEt₂"}], "method": {"slab": "The slab was cut from the bulk crystal, with 4 bilayers, of which the lowest 2 are held. Its back is bare and relaxed. The cell has r²SCAN+rVV10's own lattice constants. For this record DFT relaxed all but the 64 held atoms of the slab's 128 (Zn₆₄O₆₄), in a periodic cell of 12.90 by 10.39 Å at 90° (1.34 nm²) that is 27.5 Å high.", "dft": "Plane-wave PAW DFT in our DFT code, with a cutoff of 540 eV (around which the plane waves fade out), the Γ point alone, Gaussian smearing of 0.01 eV and a dipole correction. Each gas is one molecule in a box, at the same cutoff. Structures were converged on r²SCAN+rVV10's own forces, to 0.03 eV/Å unless a doubt says otherwise, by our optimiser, in which a learned potential only chooses the next point. Each energy is then a single point with a search for lower electronic states, magnetic ones included. The values in HSE06-D3(BJ), rev-vdW-DF2 and RPBE are such single points on r²SCAN+rVV10's structures, and not those methods' own minima or saddles. RPBE has no dispersion term, so can put a state that dispersion binds, as it does a large adsorbed molecule, far too high. The values on a finer k-mesh are single points on the same structures. VASP 6.6.1 repeated r²SCAN+rVV10's single points, with its own PAW datasets and a cutoff of 600 eV.", "search": "Paths were searched with the potential PET-MAD (PET-MAD-S 1.6, learned from r²SCAN without spin), with D3(BJ) added. From 8 choices of reacting atoms it relaxed 224 poses with the bonds half made, tried to climb from 44 of them to saddles, and drove the bonds from 20 other starts, and found 14 paths, repeats included. The choices were of these sorts: with the molecule's Si brought to an O atom bonded to three Zn, and its N to a Zn atom bonded to three O, across the bond between those; with the molecule's Si brought to an O atom bonded to three Zn, and its N to a Zn atom bonded to three O; with the molecule's Si brought to an O atom bonded to four Zn, and its N to a Zn atom bonded to three O, across the bond between those. A second learned potential made 183 further searches for saddles and relaxed 200 poses of the adsorbed gas. 5 of the lowest paths were then tried in DFT. The record gives one that runs downhill from the gas if there is one, and otherwise the lowest, preferring those without side reactions. Each saddle has a negative curvature in DFT, and was followed down on both sides. A lower path, or another reaction altogether, may exist. Any barrier between the gas and the path's start wasn't searched for in DFT.", "zero_point_terms": "They are harmonic, from the vibrations of 19 atoms at and around the reacting bonds, with all the others held. Each is for r²SCAN+rVV10's own states, and needn't suit a method whose value is between others. None is given for a value whose free molecule isn't wholly among those atoms.", "warnings": "The optimiser's points go through the program's interface for dynamics, which can warn of a trajectory's energy whenever the search jumps to an unrelated structure. A real change of electronic state at a given structure shows against its single point, and is then listed as a doubt."}, "known_errors": ["This sort of step missed our check against measurements. Against 2 measured activation energies of water's and methanol's sticking on Si(001), with zero-point terms added, r²SCAN+rVV10 was off by 0.45 eV on average (123% of their mean size), and too low in each. On the same structures the error was 0.27 eV (74%) in HSE06-D3(BJ), 0.33 eV (92%) in rev-vdW-DF2, 0.15 eV (40%) in RPBE. An apparent activation energy of sticking is only a rough measure of the saddle's energy from the gas. No precursor was checked.", "In 97 random steps of this kind, searched with one potential, a second search with twice the tries found a path more than 0.1 eV lower, or one with no barrier, in 16, where barriers averaged 0.9 eV. Three slower ones hadn't ended, and neither search can find a mechanism that wasn't among its routes.", "On our structures, mostly of non-metals, VASP's single points repeated 133 of r²SCAN+rVV10's barriers to 0.008 eV on average (1% of their mean size), and 159 reaction energies to 0.012 eV (1%). A finer k-mesh moved such values by under 0.01 eV on average (under 1%), and by 0.17 eV at most.", "Energies are electronic ones, extrapolated to no smearing, with no zero-point, thermal or entropy terms and no spin–orbit coupling. They hold for this slab and coverage, and the slab's size wasn't varied for this case."], "doubts": ["Some of these results are doubtful; see the notes after them."], "reacting_bonds": {"site_and_mechanism": "with the molecule's Si brought to an O atom bonded to three Zn, and its N to a Zn atom bonded to three O", "bonds_to_form": ["Si129–O128", "N149–Zn119"], "bonds_to_break": ["Si129–N149"]}, "outcome": "One saddle was found on the path.", "values": [{"quantity": "barrier", "definition": "The energy of the saddle less that of the adsorbed complex. The path itself starts 0.58 eV above the latter, and no barrier between those two was calculated.", "eV": {"r²SCAN+rVV10": 1.09, "HSE06-D3(BJ)": 1.05, "rev-vdW-DF2": 0.9, "RPBE": 0.21, "r²SCAN+rVV10 on a finer k-mesh": 1.1, "r²SCAN+rVV10 in VASP": 1.08}, "agreement": "The slab's 3 methods with dispersion span 0.19 eV, or 17% of r²SCAN+rVV10's value.", "zero_point_term_to_add_eV": {"r²SCAN+rVV10": -0.07}}, {"quantity": "saddle's energy from the gas", "definition": "The energy of the saddle less that of the reactants apart. It's negative where the saddle lies below the gas's level.", "eV": {"r²SCAN+rVV10": -2.04, "HSE06-D3(BJ)": -2.08, "rev-vdW-DF2": -1.71, "RPBE": -0.01, "r²SCAN+rVV10 on a finer k-mesh": -2.0, "r²SCAN+rVV10 in VASP": -2.08}, "agreement": "The slab's 3 methods with dispersion agree on the sign, and span 0.37 eV, or 18% of r²SCAN+rVV10's value."}, {"quantity": "reverse barrier", "definition": "The energy of the saddle less that of the path's end.", "eV": {"r²SCAN+rVV10": 0.01, "HSE06-D3(BJ)": 0.01, "rev-vdW-DF2": 0.01, "RPBE": 0.03, "r²SCAN+rVV10 on a finer k-mesh": 0.0, "r²SCAN+rVV10 in VASP": 0.01}, "agreement": "The slab's 3 methods with dispersion span 0.00 eV.", "zero_point_term_to_add_eV": {"r²SCAN+rVV10": 0.0}}, {"quantity": "adsorption energy", "definition": "The energy of the adsorbed complex less that of the reactants apart. It's negative where the gas binds. In that state O128–Si129 formed already, though none of the step's bonds has parted. Only places near the reacting sites were searched.", "eV": {"r²SCAN+rVV10": -3.13, "HSE06-D3(BJ)": -3.13, "rev-vdW-DF2": -2.62, "RPBE": -0.22, "r²SCAN+rVV10 on a finer k-mesh": -3.1, "r²SCAN+rVV10 in VASP": -3.16}, "agreement": "The slab's 3 methods with dispersion agree on the sign, and span 0.51 eV, or 16% of r²SCAN+rVV10's value. RPBE, without dispersion, has the same sign as r²SCAN+rVV10."}, {"quantity": "reaction energy", "definition": "The energy of the path's end less that of the reactants apart. It's negative where the step releases energy. The product is the minimum in which this path ends, and may not be the lowest.", "eV": {"r²SCAN+rVV10": -2.05, "HSE06-D3(BJ)": -2.09, "rev-vdW-DF2": -1.72, "RPBE": -0.04, "r²SCAN+rVV10 on a finer k-mesh": -2.0, "r²SCAN+rVV10 in VASP": -2.09}, "agreement": "The slab's 3 methods with dispersion agree on the sign, and span 0.37 eV, or 18% of r²SCAN+rVV10's value. RPBE, without dispersion, has the same sign as r²SCAN+rVV10."}, {"quantity": "reaction energy to the lowest product found", "definition": "The same equation's energy, to the lowest product of a separate search over sites and conformers, which a learned potential proposed and DFT relaxed. No path to that product was calculated. This case's series take this value. Its route or site, before it relaxed: with the molecule's Si brought to an O atom bonded to three Zn, and its N to a Zn atom bonded to three O. In it Zn114 is bonded to O122, O106, O108 and N134; O128 is bonded to Si129, Zn104, Zn98 and Zn120; Si129 is bonded to H131, H130, O128 and N149; N134 is bonded to C133, C135, Zn114 and Zn120. It's the lower of the two in r²SCAN+rVV10, but in RPBE the product of the plain reaction energy lies lower.", "eV": {"r²SCAN+rVV10": -2.31, "HSE06-D3(BJ)": -2.26, "rev-vdW-DF2": -1.92, "RPBE": 0.19, "r²SCAN+rVV10 on a finer k-mesh": -2.28, "r²SCAN+rVV10 in VASP": -2.35}, "agreement": "The slab's 3 methods with dispersion agree on the sign, and span 0.39 eV, or 17% of r²SCAN+rVV10's value. RPBE, without dispersion, has the opposite sign to r²SCAN+rVV10."}], "rate_constants": {"about": "log₁₀ of rates in s⁻¹ over one saddle at one site, by harmonic transition-state theory. Each takes its method's energies, and r²SCAN+rVV10's quantum vibrations of the atoms that the zero-point terms cover, with those under 50 cm⁻¹ raised to that. The spread is that of the methods with dispersion. It isn't the whole error, since tunnelling, other paths, anharmonic motion and the other atoms' entropy are left out. None is given where a barrier is too low for the theory, or from a molecule that the method binds by under 3kT. They haven't been checked against measurements, and aren't rates of growth or etching.", "tables": [{"of": "From the adsorbed complex over the saddle. The molecule can desorb instead, so this doesn't rank gases by how readily they react.", "rates": [{"celsius": 100, "log10_per_second": {"r²SCAN+rVV10": -1.0, "HSE06-D3(BJ)": -0.5, "rev-vdW-DF2": 1.5, "RPBE": 10.9}, "spread_in_decades": 2.5}, {"celsius": 200, "log10_per_second": {"r²SCAN+rVV10": 2.0, "HSE06-D3(BJ)": 2.4, "rev-vdW-DF2": 4.0, "RPBE": 11.4}, "spread_in_decades": 2.0}, {"celsius": 300, "log10_per_second": {"r²SCAN+rVV10": 4.0, "HSE06-D3(BJ)": 4.3, "rev-vdW-DF2": 5.6, "RPBE": 11.7}, "spread_in_decades": 1.6}, {"celsius": 400, "log10_per_second": {"r²SCAN+rVV10": 5.3, "HSE06-D3(BJ)": 5.6, "rev-vdW-DF2": 6.7, "RPBE": 11.9}, "spread_in_decades": 1.4}]}]}, "states": {"about": "All of these are r²SCAN+rVV10's, unless a key names another method. An atom's number is its place in the cell, and a bonded neighbour is any atom within about 1.3 times the sum of the covalent radii, which at a saddle can be a mere contact. Energies count from the surface before the step, with any arriving gas far away. An imaginary wavenumber is from DFT's curvature along a direction that the optimiser's model gave, so its size is a lower limit. A slab's gap and edges are those of the whole thin slab at its k-points, surface states and underside included, so they aren't the material's own. Where a molecule has no bound empty level, its LUMO is a state of its box. The dipole is the whole cell's, and is positive where its positive end is on top.", "in_order": [{"state": "the surface before the step", "is": "a minimum", "bonded_neighbours_Å": {"Zn119": "O127 1.84, O105 1.91, O111 1.91", "O128": "Zn120 1.84, Zn98 1.91, Zn104 1.91"}, "bader_charges_e": {"Zn119": 1.25, "O128": -1.24}, "gap_eV": {"r²SCAN+rVV10": 1.26, "HSE06-D3(BJ)": 2.55}, "band_edges_from_the_vacuum_eV": {"r²SCAN+rVV10": {"highest_filled": -5.89, "lowest_empty": -4.63}, "HSE06-D3(BJ)": {"highest_filled": -6.7, "lowest_empty": -4.15}}, "dipole_e_Å": -0.01}, {"state": "the arriving gas", "is": "a molecule of SiC₈H₂₂N₂", "lengths_Å": {"Si129–N149": 1.71}, "bonded_neighbours_Å": {"Si129": "H130 1.49, H131 1.49, N134 1.71, N149 1.71", "N149": "C148 1.45, C150 1.46, Si129 1.71"}, "bader_charges_e": {"Si129": 3.02, "N149": -1.55}, "homo_lumo_gap_eV": {"r²SCAN+rVV10": 4.79, "HSE06-D3(BJ)": 5.15}}, {"state": "the adsorbed complex", "is": "a minimum off the path, the lowest that was found with the gas whole, which may lie at another site", "energy_eV": -3.13, "lengths_Å": {"Si129–N149": 2.02, "Si129–O128": 1.68, "N134–Zn120": 1.96}, "bonded_neighbours_Å": {"Zn120": "O112 1.93, O106 1.95, O128 2.20, N134 1.96", "O128": "Si129 1.68, Zn104 2.03, Zn98 2.03, Zn120 2.20", "Si129": "H130 1.48, H131 1.48, O128 1.68, N149 2.02, N134 2.05", "N134": "C135 1.48, C133 1.48, Zn120 1.96, Si129 2.05", "N149": "C148 1.48, C150 1.49, Si129 2.02, Zn119 2.04"}, "bader_charges_e": {"Zn120": 1.25, "O128": -1.51, "Si129": 3.0, "N134": -1.3, "N149": -1.3, "sum over the atoms from the gas": 0.34}, "gap_eV": {"r²SCAN+rVV10": 1.32, "HSE06-D3(BJ)": 2.62}, "dipole_e_Å": 0.58, "other_bonds_since_the_reactants": "Zn120–N134 formed"}, {"state": "the path's start", "is": "a minimum", "energy_eV": -2.56, "lengths_Å": {"Si129–O128": 1.7, "N149–Zn119": 2.07, "Si129–N149": 1.96}, "other_bonds_since_the_reactants": "Zn120–N134 formed"}, {"state": "the saddle", "is": "a saddle", "energy_eV": -2.04, "lengths_Å": {"Si129–O128": 1.64, "N149–Zn119": 1.95, "Si129–N149": 2.88}, "angles_deg": {"N149–Si129–O128": 89, "Si129–N149–Zn119": 108}, "imaginary_wavenumber_per_cm": 45, "bonded_neighbours_Å": {"Zn119": "N149 1.95, O127 2.01, O111 2.04, O105 2.05", "O128": "Si129 1.64, Zn98 2.00, Zn104 2.00", "Si129": "H131 1.47, H130 1.47, O128 1.64, N134 1.85", "N149": "C148 1.47, C150 1.47, Zn119 1.95"}, "bader_charges_e": {"Zn119": 1.24, "O128": -1.53, "Si129": 3.0, "N149": -1.12, "sum over the atoms from the gas": 0.36}, "gap_eV": {"r²SCAN+rVV10": 0.46, "HSE06-D3(BJ)": 1.36}, "dipole_e_Å": 0.46, "other_bonds_since_the_reactants": "Zn120–N134 formed, and Zn120–O128 parted"}, {"state": "the path's end", "is": "a minimum", "energy_eV": -2.05, "lengths_Å": {"Si129–O128": 1.63, "N149–Zn119": 1.93, "Si129–N149": 3.14}, "bonded_neighbours_Å": {"Zn119": "N149 1.93, O111 2.04, O127 2.04, O105 2.05", "O128": "Si129 1.63, Zn104 1.99, Zn98 1.99", "Si129": "H131 1.47, H130 1.47, O128 1.63, N134 1.83", "N149": "C148 1.46, C150 1.47, Zn119 1.93"}, "bader_charges_e": {"Zn119": 1.24, "O128": -1.53, "Si129": 3.01, "N149": -1.13, "sum over the atoms from the gas": 0.38}, "gap_eV": {"r²SCAN+rVV10": 0.3, "HSE06-D3(BJ)": 1.11}, "dipole_e_Å": 0.46, "other_bonds_since_the_reactants": "Zn120–O127 and Zn120–N134 formed, and Zn120–O128 parted"}]}, "structures": {"about": "Positions in Å of the reacting groups and the atoms that hold them, with the vacuum along +z. The slab is periodic in its plane, so two bonded atoms may be printed a cell apart. The minima and saddles are r²SCAN+rVV10's.", "the path's start": "Zn98 12.98 0.01 14.39; Zn104 9.61 0.00 14.41; O105 12.90 1.95 14.32; O111 9.68 1.94 14.35; Zn119 11.30 2.55 15.34; Zn120 11.28 -2.65 15.31; O127 11.29 4.46 15.33; O128 11.31 -0.53 15.37; Si129 11.30 -0.36 17.06; H130 12.67 -0.48 17.62; H131 9.91 -0.28 17.56; C132 12.64 -2.81 19.34; C133 12.35 -3.06 17.86; N134 11.17 -2.38 17.27; C135 9.87 -2.92 17.70; C136 9.47 -2.74 19.16; H137 12.58 -1.75 19.58; H138 11.96 -3.35 19.99; H139 13.65 -3.15 19.56; H140 13.22 -2.70 17.29; H141 12.28 -4.14 17.66; H142 9.12 -2.37 17.10; H143 9.79 -3.98 17.42; H144 9.70 -1.73 19.52; H145 9.96 -3.46 19.82; H146 8.39 -2.89 19.26; C147 13.23 1.92 19.03; C148 12.80 2.07 17.57; N149 11.45 1.59 17.17; C150 10.32 2.26 17.88; C151 10.08 1.90 19.35; H152 12.97 0.94 19.43; H153 12.79 2.69 19.66; H154 14.31 2.04 19.08; H155 12.91 3.12 17.28; H156 13.50 1.48 16.96; H157 10.44 3.35 17.78; H158 9.41 1.99 17.33; H159 10.04 0.82 19.49; H160 10.84 2.30 20.02; H161 9.12 2.31 19.66", "the saddle": "Zn98 12.91 0.04 14.44; Zn104 9.68 0.04 14.45; O105 12.84 1.99 14.36; O111 9.76 2.00 14.39; Zn119 11.31 2.78 15.47; Zn120 11.29 -3.25 15.31; O127 11.29 4.78 15.27; O128 11.30 -0.67 15.38; Si129 11.28 -0.83 17.02; H130 12.55 -0.46 17.66; H131 9.98 -0.48 17.61; C132 12.92 -3.08 19.21; C133 12.60 -3.23 17.73; N134 11.31 -2.67 17.25; C135 10.09 -3.32 17.82; C136 9.71 -2.95 19.24; H137 12.71 -2.06 19.57; H138 12.36 -3.78 19.83; H139 13.98 -3.27 19.37; H140 13.39 -2.72 17.17; H141 12.65 -4.29 17.45; H142 9.26 -3.03 17.16; H143 10.21 -4.40 17.71; H144 9.64 -1.87 19.38; H145 10.39 -3.35 19.98; H146 8.72 -3.37 19.45; C147 13.09 1.87 19.18; C148 12.81 2.23 17.73; N149 11.43 2.03 17.26; C150 10.47 2.77 18.10; C151 9.81 1.97 19.21; H152 12.79 0.84 19.41; H153 12.57 2.54 19.87; H154 14.16 1.96 19.39; H155 13.14 3.28 17.58; H156 13.46 1.60 17.09; H157 10.95 3.67 18.53; H158 9.66 3.17 17.46; H159 9.17 1.18 18.79; H160 10.54 1.49 19.86; H161 9.18 2.62 19.83", "the path's end": "Zn98 12.90 0.04 14.45; Zn104 9.69 0.05 14.46; O105 12.83 2.00 14.37; O111 9.77 2.01 14.40; Zn119 11.31 2.81 15.47; Zn120 11.29 -3.38 15.32; O127 11.29 4.84 15.24; O128 11.29 -0.67 15.39; Si129 11.28 -0.90 17.00; H130 12.53 -0.47 17.65; H131 10.00 -0.48 17.61; C132 12.90 -3.09 19.23; C133 12.59 -3.28 17.75; N134 11.31 -2.71 17.24; C135 10.08 -3.35 17.81; C136 9.69 -2.99 19.23; H137 12.69 -2.07 19.56; H138 12.35 -3.79 19.85; H139 13.97 -3.28 19.39; H140 13.38 -2.78 17.17; H141 12.63 -4.34 17.48; H142 9.25 -3.06 17.15; H143 10.19 -4.44 17.70; H144 9.67 -1.91 19.38; H145 10.35 -3.43 19.97; H146 8.68 -3.37 19.42; C147 13.14 1.93 19.19; C148 12.85 2.35 17.75; N149 11.47 2.22 17.30; C150 10.54 2.97 18.14; C151 9.83 2.14 19.21; H152 12.81 0.90 19.37; H153 12.63 2.58 19.90; H154 14.21 1.99 19.38; H155 13.22 3.39 17.64; H156 13.48 1.73 17.08; H157 11.05 3.83 18.62; H158 9.76 3.43 17.52; H159 9.22 1.37 18.75; H160 10.54 1.65 19.88; H161 9.17 2.78 19.82"}, "notes_on_the_results": {"doubts": ["The path's start lies 0.58 eV above the adsorbed complex. No path up to it was converged, so a higher saddle may lie there. Or a much easier way may start from that complex.", "In the saddle the molecule comes within 2.6 Å of its periodic image, so the values are those of a crowded layer.", "At the saddle none of the step's own bonds is clearly forming or breaking: each is either well beyond a bond's length or little changed by the unstable mode, in which Zn120 moves most. So it's either a very loose saddle or that of another motion on the way, such as a group's turning. Values that rest on it are this path's, and a better path may lie lower."]}, "run_times": ["search for the step's paths with the learned potential PET-MAD and D3(BJ) (161 atoms): 11,558 s on 16 vCPUs (AMD EPYC).", "first guesses at the step's saddles with the learned potential PET-MAD and D3(BJ) (161 atoms): 824 s on 16 vCPUs (AMD EPYC).", "searches for saddles and their ends with a learned potential, and not DFT, 3 runs (161 atoms): 28 to 341 s each on one shared H100.", "relaxations with a learned potential, and not DFT, 2 runs (161 atoms): 51 to 75 s each on one shared H100.", "checks of the proposed structures with the learned potential PET-MAD and D3(BJ), 2 runs (161 atoms): 21 to 930 s each on 8 vCPUs (AMD EPYC).", "r²SCAN+rVV10 relaxation in our DFT code, with the learned potential PET-MAD choosing the steps, 9 runs (128 to 161 atoms): 35 to 210 s each on 16 vCPUs (AMD EPYC, Intel Xeon).", "r²SCAN+rVV10 single point in our DFT code, with a search for lower electronic states, 14 runs (128 to 161 atoms): 58 to 655 s each on 16 vCPUs (AMD EPYC, Intel Xeon).", "r²SCAN+rVV10 relaxation of a molecule in our DFT code, with the learned potential PET-MAD choosing the steps (33 atoms): 34 s on 16 vCPUs (AMD EPYC).", "r²SCAN+rVV10 single point of a molecule in our DFT code, with a search for lower electronic states, 2 runs (33 atoms): 33 to 86 s each on 16 vCPUs (AMD EPYC, Intel Xeon).", "r²SCAN+rVV10 search for saddles and their ends in our DFT code, with the learned potential PET-MAD choosing the steps (161 atoms): 1,270 s on 16 vCPUs (Intel Xeon).", "search for the lowest product with the learned potential PET-MAD and D3(BJ) (161 atoms): 850 s on 16 vCPUs (AMD EPYC).", "rev-vdW-DF2 single point in our DFT code, with a search for lower electronic states, 2 runs (128 to 161 atoms): 68 to 75 s each on 16 vCPUs (AMD EPYC).", "RPBE single point in our DFT code, with a search for lower electronic states, 2 runs (128 to 161 atoms): 93 to 116 s each on 16 vCPUs (Intel Xeon).", "HSE06-D3(BJ) single point in our DFT code, with a search for lower electronic states (161 atoms): 27 s on one H100.", "ωB97M-V single point in our DFT code, with a search for lower electronic states (161 atoms): 45 s on one H100.", "rev-vdW-DF2 single point of a molecule in our DFT code, with a search for lower electronic states (33 atoms): 24 s on 16 vCPUs (AMD EPYC).", "RPBE single point of a molecule in our DFT code, with a search for lower electronic states (33 atoms): 16 s on 16 vCPUs (AMD EPYC).", "HSE06-D3(BJ) single point of a molecule in our DFT code, with a search for lower electronic states (33 atoms): 10 s on one H200.", "HSE06-D3(BJ) single point in our DFT code, with a search for lower electronic states (128 atoms): 14 s on one H200.", "rev-vdW-DF2 single points on 3 structures in our DFT code, with a search for lower electronic states (161 atoms): 244 s on 16 vCPUs (AMD EPYC).", "RPBE single points on 3 structures in our DFT code, with a search for lower electronic states (161 atoms): 143 s on 16 vCPUs (AMD EPYC).", "HSE06-D3(BJ) single points on 3 structures in our DFT code, with a search for lower electronic states (161 atoms): 55 s on one H100.", "r²SCAN+rVV10 single points on 3 structures in our DFT code, with a search for lower electronic states (161 atoms): 864 s on 16 vCPUs (AMD EPYC).", "r²SCAN+rVV10 force constants by finite differences in our DFT code, 5 runs (33 to 161 atoms): 450 to 1,452 s each on 16 vCPUs (AMD EPYC, Intel Xeon)."]}